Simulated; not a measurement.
{"formula": "FeGa(BO3)2", "space_group": "R-3", "property": "relaxed structure and formation energy", "method": {"name": "r²SCAN+U (U = 2.5 eV on Fe)", "program": "dft", "known_error": "On oxides and halides with a U in our tests, it missed measured formation enthalpies by 0.03 eV per atom and volumes by 1% on average. Its competing phases and elements may have used one too. Put on one zero, their energies agreed within 0.13 meV per atom in nine of ten, but about one magnetic run in fifty ended in another state."}, "notes": ["A learned potential took the relaxation's first steps, and DFT finished it. No distortion of lower symmetry was looked for, except any that an order of spins or orbitals brings, so the crystal may be unstable against one.", "The hull is built from a list of measured and predicted phases of these elements, in the same method. Most of those were relaxed by a learned potential and then loosely by DFT, which in a few left the potential's cell as it was.", "The energies of the metals with a U, and of O₂, F₂ and Cl₂, each have a shift that is fitted to measured formation enthalpies.", "Our list of phases has no other structure of this formula, so none was compared.", "Its gap is called direct or indirect in the zone of the magnetic cell, which is twice as large as the crystal's primitive cell and folds its bands.", "In our tests on oxides, the gap in r²SCAN with a U missed measured ones by 0.5 eV on average, and was about as often too wide as too narrow.", "r²SCAN+U can choose the wrong magnetic order, or give one to a crystal that really has none."], "values": {"formation_energy_eV_per_atom": -2.308, "energy_above_hull_meV_per_atom": 5, "band_gap_eV": 2.6, "gap_is_direct": true, "least_direct_gap_eV": 2.6, "density_g_per_cm3": 4.59, "volume_Å3_per_atom": 8.81, "magnetic_order": "antiferromagnetic", "kind_of_order_is_decided_in_this_method": true, "net_moment_μB_per_formula_unit": 0.0, "dimensions_of_bonding": 3, "is_polar": false, "nearest_neighbours_Å": {"B–O": 1.38, "Ga–O": 1.99, "Fe–O": 2.04}, "neighbours": {"Fe": "6 O at 2.04 Å [FeO₆ octahedron]", "Ga": "6 O at 1.99 Å [GaO₆ octahedron]", "B": "3 O at 1.38 Å", "O": "1 B at 1.38 Å, 1 Ga at 1.99 Å and 1 Fe at 2.04 Å"}, "shortest_distances_of_other_pairs_Å": {"Fe–Ga": 3.58}, "lowest_mixture_of_other_formulas": [{"formula": "FeBO3", "space_group": "R-3c", "share_of_atoms": 0.5, "formation_energy_eV_per_atom": -2.195, "structure_is_from": "the Materials Project"}, {"formula": "GaBO3", "space_group": "R-3c", "share_of_atoms": 0.5, "formation_energy_eV_per_atom": -2.432, "structure_is_from": "the Materials Project"}], "energy_above_that_mixture_meV_per_atom": 5}, "structure": {"cell": {"a": 4.605, "c": 14.382}, "sites": [["Fe", "3a", 0, 0, 0], ["Ga", "3b", 0, 0, 0.5], ["B", "6c", 0, 0, 0.248], ["O", "18f", 0.0046, 0.3012, 0.2486]], "relaxed_in": "r²SCAN+U (U = 2.5 eV on Fe)", "before_relaxation": {"source": "a calculated one from the Alexandria database", "space_group": "R-3", "cell": {"a": 4.653, "c": 14.566}, "sites": [["Fe", "3a", 0, 0, 0], ["Ga", "3b", 0, 0, 0.5], ["B", "6c", 0, 0, 0.2482], ["O", "18f", 0.0031, 0.2995, 0.2489]]}}, "notes_on_the_results": {"notes": ["The formation energy is relative to Fe's fitted energy, α-Ga, α-rhombohedral B and O₂'s fitted energy.", "The relaxed crystal is itself among the listed phases, one from Alexandria.", "Occupations of the d shells' natural orbitals, out of 1 for each spin, with U = 2.5 eV on Fe: Fe, majority 1.00 × 3, 0.99 × 2 and minority 0.24 × 2, 0.09, 0.06 × 2."]}, "run_times": {"relaxation_and_ground_state": ["The learned potential PET-OMat, first guess at the structure, which DFT may not use (10 atoms): 8 s on 4 vCPUs (Intel Xeon).", "r²SCAN+U single point, 7 runs: from 3 s (10 atoms, 100 k-points, light settings) to 10 s (10 atoms, 448 k-points, spin-polarised) on 4 vCPUs (AMD EPYC), summing to 40 s.", "r²SCAN+U single point, 3 runs (20 atoms, spin-polarised): from 7 s (64 k-points, light settings) to 19 s (224 k-points) on 16 vCPUs (AMD EPYC), summing to 33 s.", "r²SCAN+U relaxation (10 atoms, 100 k-points, spin-polarised, 6 steps): 6 s on 4 vCPUs (AMD EPYC).", "r²SCAN+U single point with band energies, 2 runs (20 atoms, 224 k-points, spin-polarised): 18 s (bands at 46 k-points) and 29 s (bands at 200 k-points) on 16 vCPUs (AMD EPYC).", "Together these used 25 vCPU-minutes."]}}